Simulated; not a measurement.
{"formula": "Zr2OsPdSb2", "space_group": "I-42d", "property": "electric field gradients and quadrupole couplings", "method": {"name": "r²SCAN", "program": "dft", "known_error": "These runs use's own PAW data, which differ from the ground state's."}, "notes": ["The gradients are for atoms at rest. Vzz is the tensor's principal value of largest size. A coupling is the size of eQVzz/h, for the isotope's tabulated quadrupole moment Q (Stone, IAEA, INDC(NDS)-0833, 2021).", "Spin–orbit coupling is left out, which can move the gradients at and beside Os and Sb. In our tests it moved some heavy elements' by next to nothing, and Bi's in Bi₂Se₃ by over half.", "We haven't compared a gradient at Os with measurement, so the known error doesn't cover it."], "caution": "Some of these results are doubtful; see the notes after them.", "structure": {"cell": {"a": 6.352, "c": 12.684}, "sites": [["Zr", "8d", 0.2471, 0.25, 0.125], ["Os", "4a", 0, 0, 0], ["Pd", "4b", 0, 0, 0.5], ["Sb", "8d", 0.7566, 0.25, 0.125]], "relaxed_in": "r²SCAN", "starting_structure": "a calculated one from the Open Quantum Materials Database"}, "values": {"sites": {"Zr": {"Vzz_1e21_V_per_m2": -4.3, "asymmetry": 0.93, "isotope": "91Zr", "quadrupole_coupling_size_MHz": 18.3, "highest_NQR_line_MHz": 4.89}, "Os": {"Vzz_1e21_V_per_m2": 1.24, "asymmetry": 0.0, "Vzz_axis": "along c", "isotope": "189Os", "quadrupole_coupling_size_MHz": 25.8, "highest_NQR_line_MHz": 12.9}, "Pd": {"Vzz_1e21_V_per_m2": null}, "Sb": {"Vzz_1e21_V_per_m2": -3.01, "asymmetry": 0.86, "isotope": "121Sb", "quadrupole_coupling_size_MHz": 39.5, "highest_NQR_line_MHz": 10.7}}}, "ground_state": {"method": "r²SCAN", "program": "dft", "energy_above_hull_meV_per_atom": 0, "magnetic_order": "none"}, "notes_on_the_results": {"notes": ["In 10²¹ V/m², Vzz comes out as −0.42 (asymmetry 0.00) at Pd. That isn't given as a value, since it's what is left of large parts that cancel, on which our codes have disagreed.", "By Löwdin's projections in the DFT code, Os's d orbitals hold 7.30 electrons, and dxy + dx²−y² − (dxz + dyz)/2 − dz² is +0.02, with z along the axis of Vzz. These counts move charge from anions to cations, so they compare only between sites with like neighbours, and to about 0.03 electron. A positive imbalance makes Vzz more positive, but uneven p orbitals, which aren't counted, often outweigh it.", "Where the asymmetry is near 1, Vzz's sign and axis say little.", "The remaining notes are on the crystal's structure and ground state.", "Without spin–orbit coupling, a narrow gap in r²SCAN of a compound of Sb, Te, Hg or Tl can be too wide as well as too narrow."]}, "run_times": {"this_property": ["r²SCAN single point with electric field gradients (12 atoms, 147 k-points): 20 s on 4 vCPUs (Intel Xeon).", "r²SCAN single point (12 atoms, 147 k-points): 27 s on 4 vCPUs (Intel Xeon).", "Together these used 3.1 vCPU-minutes."]}}